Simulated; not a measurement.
{"guest": "Ta", "face": "Ni(100)", "about": "Ta in place of Ni, from the face inwards. That bears on whether it gathers at the face of a growing film of Ni, or is buried in it.", "method": "Plane-wave PAW DFT in VASP 6.6.1, with its usual datasets at 450 eV. rev-vdW-DF2 made the structures, from the proposals of the learned potential PET-MAD. RPBE, BEEF-vdW and r²SCAN+rVV10 are single points on those, with all lengths scaled to each one's own lattice. The face is an ideal one, in a small cell with no other defect, and energies are electronic unless they say otherwise. The slab is Ni63, 10.4 Å thick with its lowest 18 atoms held, in a cell of 0.55 nm² by 24 Å. Its k-mesh is 3×3 for structures and 5×5 for energies, which are extrapolated from a Gaussian smearing of 0.2 eV, and have a dipole correction. The slab is a ferromagnet in every run, and rev-vdW-DF2's nonlocal term has its form for spin. Against rev-vdW-DF2's, lengths are +1.8% in RPBE, +1.2% in BEEF-vdW, -0.6% in r²SCAN+rVV10. The guest is counted from solid Ta, and the atom that it replaces from ferromagnetic solid Ni.", "search": "One Ni atom was replaced in each of 4 of its planes. At each site, PET-MAD relaxed 32 starts up to 1.5 Å off the site, and DFT the lowest one or two that stayed within 2.4 Å of it and left the other atoms on theirs. Any structure in which whole planes of the film had slid was set aside, even if lower, since these values are for the unfaulted film. The guest may be lower between the atoms, on top of the face, or where a neighbour has filled the site, none of which is sought here, and nor is any barrier.", "known_errors": ["Our check against measurements, mostly quoted ones, had only lone atoms in pure metals, with no halogen and only two on a lattice site. It added the interstitials' zero-point energies. For the deepest H's energy against the enthalpy of solution in the bulk, in 14 cases (H), rev-vdW-DF2 was off by a mean 0.11 eV (24% of their mean size), and by 21% in the changes between them, which met our mark. The first figure is 42% in RPBE, 52% in BEEF-vdW and 23% in r²SCAN+rVV10. For the face's state against the deepest, beside the enthalpy of segregation, in 15 cases (C, S, Si and H), rev-vdW-DF2 was off by a mean 0.29 eV (23% of their mean size), and by 56% in the changes between them, which missed our mark. The first figure is 25% in RPBE, 25% in BEEF-vdW and 30% in r²SCAN+rVV10. Those on a lattice site were off by 0.70 eV (50%) and 0.75 eV (79%), against measurements that we had marked beforehand as weak.", "In random samples, the differences between a case's states and tops moved by a mean 0.01 eV (1% of their mean size) and at most 0.10 eV, in 174 cases, with two more k-points each way in rev-vdW-DF2. Lone atoms' formation energies then moved by a mean 0.01 eV (1% of their mean size) and at most 0.14 eV, in 171 cases. The Bader charges' grid wasn't tested.", "Our DFT code, a second code with its own datasets, differed on the energies between states and tops by a mean 0.02 eV (1% of their mean size) and at most 0.14 eV, in 122 cases, and in r²SCAN+rVV10 by a mean 0.02 eV (1% of their mean size) and at most 0.15 eV, in 122 cases. It didn't repeat the formation energies.", "On lattice sites, a larger slab moved those differences in rev-vdW-DF2 by a mean 0.11 eV (13% of their mean size) and at most 0.53 eV, in 18 cases, and the formation energies by a mean 0.09 eV (5% of their mean size) and at most 0.59 eV, in 20 cases.", "Between the atoms, a larger slab moved those differences in rev-vdW-DF2 by a mean 0.08 eV (4% of their mean size) and at most 0.37 eV, in 9 cases, and the formation energies by a mean 0.05 eV (4% of their mean size) and at most 0.20 eV, in 9 cases.", "With three times the starts, on the same potential, 1 of 119 states and 1 of 15 tops were new or over 0.05 eV lower."], "sites": [{"site_under_the_outermost_atoms_Å": 0.0, "the_guest_lies": "in the site", "formation_energy_eV": {"rev-vdW-DF2": -0.73, "RPBE": -0.52, "BEEF-vdW": -0.47, "r²SCAN+rVV10": -0.43, "range": "0.30 eV, 56% of their mean size", "signs": "agree"}, "energy_over_that_at_5.2_Å_eV": {"rev-vdW-DF2": 0.28, "RPBE": 0.39, "BEEF-vdW": 0.44, "r²SCAN+rVV10": 0.15, "range": "0.29 eV, 92% of their mean size", "signs": "agree"}, "in_rev-vdW-DF2": {"move_off_the_site_Å": 0.15, "height_over_the_clean_face's_outermost_atoms_Å": 0.15, "nearest_neighbours_Å": {"Ni": [2.48, 2.48, 2.48, 2.48, 2.53, 2.53, 2.53, 2.53]}, "bader_charge_e": 1.07, "largest_move_of_a_film_atom_Å": 0.03, "change_of_the_cell's_moment_μB": -4.5, "it_and_its_neighbours_Å": "Ta 0.00 0.00 0.15; Ni 0.00 -2.47 0.03; Ni 0.00 2.47 0.03; Ni -2.47 0.00 0.03; Ni 2.47 0.00 0.03; Ni 1.23 -1.23 -1.69; Ni 1.23 1.23 -1.69; Ni -1.23 -1.23 -1.69; Ni -1.23 1.23 -1.69"}}, {"site_under_the_outermost_atoms_Å": 1.7, "the_guest_lies": "in the site", "formation_energy_eV": {"rev-vdW-DF2": -1.21, "RPBE": -1.12, "BEEF-vdW": -1.1, "r²SCAN+rVV10": -0.74, "range": "0.47 eV, 45% of their mean size", "signs": "agree"}, "energy_over_that_at_5.2_Å_eV": {"rev-vdW-DF2": -0.2, "RPBE": -0.21, "BEEF-vdW": -0.2, "r²SCAN+rVV10": -0.16, "range": "0.05 eV, 26% of their mean size", "signs": "agree"}, "in_rev-vdW-DF2": {"move_off_the_site_Å": 0.12, "height_over_the_clean_face's_outermost_atoms_Å": -1.57, "nearest_neighbours_Å": {"Ni": [2.48, 2.48, 2.48, 2.48, 2.49, 2.49, 2.49, 2.49, 2.57, 2.57, 2.57, 2.57]}, "bader_charge_e": 1.23, "largest_move_of_a_film_atom_Å": 0.15, "change_of_the_cell's_moment_μB": -4.5, "it_and_its_neighbours_Å": "Ta 0.00 0.00 -1.57; Ni 1.27 -1.27 0.14; Ni -1.27 -1.27 0.14; Ni -1.27 1.27 0.14; Ni 1.27 1.27 0.14; Ni 0.00 -2.49 -1.65; Ni -2.49 0.00 -1.65; Ni 2.49 0.00 -1.65; Ni 0.00 2.49 -1.65; Ni -1.25 -1.25 -3.44; Ni 1.25 -1.25 -3.44; Ni -1.25 1.25 -3.44; Ni 1.25 1.25 -3.44"}}, {"site_under_the_outermost_atoms_Å": 3.4, "the_guest_lies": "in the site", "formation_energy_eV": {"rev-vdW-DF2": -1.0, "RPBE": -0.9, "BEEF-vdW": -0.89, "r²SCAN+rVV10": -0.49, "range": "0.51 eV, 62% of their mean size", "signs": "agree"}, "energy_over_that_at_5.2_Å_eV": {"rev-vdW-DF2": 0.01, "RPBE": 0.02, "BEEF-vdW": 0.01, "r²SCAN+rVV10": 0.09, "range": "0.08 eV, of values near zero", "signs": "too near zero to tell"}, "in_rev-vdW-DF2": {"move_off_the_site_Å": 0.05, "height_over_the_clean_face's_outermost_atoms_Å": -3.4, "nearest_neighbours_Å": {"Ni": [2.49, 2.49, 2.49, 2.49, 2.53, 2.53, 2.53, 2.53, 2.54, 2.54, 2.54, 2.54]}, "bader_charge_e": 1.22, "largest_move_of_a_film_atom_Å": 0.12, "change_of_the_cell's_moment_μB": -4.5, "it_and_its_neighbours_Å": "Ta 0.00 0.00 -3.40; Ni 0.00 -2.49 -3.40; Ni -2.49 0.00 -3.40; Ni 2.49 0.00 -3.40; Ni 0.00 2.49 -3.40; Ni -1.25 -1.25 -5.20; Ni 1.26 -1.25 -5.20; Ni -1.25 1.26 -5.20; Ni 1.26 1.26 -5.20; Ni -1.26 -1.26 -1.59; Ni -1.26 1.26 -1.59; Ni 1.26 -1.26 -1.59; Ni 1.26 1.26 -1.59"}}, {"site_under_the_outermost_atoms_Å": 5.2, "the_guest_lies": "in the site", "formation_energy_eV": {"rev-vdW-DF2": -1.01, "RPBE": -0.91, "BEEF-vdW": -0.9, "r²SCAN+rVV10": -0.57, "range": "0.44 eV, 52% of their mean size", "signs": "agree"}, "in_rev-vdW-DF2": {"move_off_the_site_Å": 0.06, "height_over_the_clean_face's_outermost_atoms_Å": -5.14, "nearest_neighbours_Å": {"Ni": [2.49, 2.49, 2.49, 2.49, 2.53, 2.53, 2.53, 2.53, 2.53, 2.53, 2.53, 2.53]}, "bader_charge_e": 1.22, "largest_move_of_a_film_atom_Å": 0.14, "change_of_the_cell's_moment_μB": -4.4, "it_and_its_neighbours_Å": "Ta 0.00 0.00 -5.14; Ni 0.00 -2.49 -5.15; Ni -2.49 0.00 -5.15; Ni 2.49 0.00 -5.15; Ni 0.00 2.49 -5.15; Ni -1.26 -1.26 -3.34; Ni 1.26 -1.26 -3.34; Ni -1.26 1.26 -3.34; Ni 1.26 1.26 -3.34; Ni -1.25 -1.25 -6.95; Ni 1.25 -1.25 -6.95; Ni -1.25 1.25 -6.95; Ni 1.25 1.25 -6.95"}}], "run_times": ["rev-vdW-DF2 single points on a crystal at several volumes in VASP, 2 runs (1 atoms): 356 to 398 s each on 16 vCPUs (AMD EPYC).", "RPBE single points on a crystal at several volumes in VASP, 2 runs (1 atoms): 25 to 41 s each on 16 vCPUs (AMD EPYC).", "BEEF-vdW single points on a crystal at several volumes in VASP, 2 runs (1 atoms): 380 to 386 s each on 16 vCPUs (AMD EPYC).", "r²SCAN+rVV10 single points on a crystal at several volumes in VASP, 2 runs (1 atoms): 97 to 106 s each on 16 vCPUs (AMD EPYC).", "a search with the learned potential PET-MAD, 5 runs (63 atoms): 56 to 83 s each on 16 vCPUs (AMD EPYC, Intel Xeon).", "rev-vdW-DF2 relaxation of a slab in VASP, with the learned potential PET-MAD choosing the steps, 6 runs (63 atoms): 2,217 to 3,410 s each on 16 vCPUs (AMD EPYC).", "rev-vdW-DF2 single point on a slab in VASP, with Bader's charges by critic2, 5 runs (63 atoms): 3,148 to 4,695 s each on 16 vCPUs (AMD EPYC, Intel Xeon).", "RPBE, BEEF-vdW and r²SCAN+rVV10 single points on a slab in VASP, 5 runs (63 atoms): 9,728 to 22,237 s each on 16 vCPUs (AMD EPYC, Intel Xeon)."]}